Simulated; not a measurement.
{"material": "amorphous Ta₆₂Si₃₈ oxide", "nominal_atomic_percent": {"O": 69.79, "Si": 11.48, "Ta": 18.73}, "how_its_cells_were_made": "The learned potential PET-MAD-S 1.6 cooled 6 melts of about 96 atoms (starting temperature 4200 to 4500 K) at 93 to 99 K/ps, with its pressure corrected to DFT's, to 45% of their starting temperature, and then to 300 K in a few ps. VASP, in r²SCAN+rVV10 without spin, then relaxed each glass's atoms and volume at 0 K. Springs kept the hot anions from pairing. So fast a quench leaves more disorder than a real glass has, and the composition may really crystallise or unmix.", "cell": "Number 1 of 6. One cell's values scatter about the glass's.", "atoms_in_the_cell": {"O": 67, "Si": 11, "Ta": 18}, "structure": {"method": "A learned potential's quench, last relaxed in r²SCAN+rVV10 by our DFT code.", "cubic_cell_side_angstrom": 10.923, "positions_angstrom": {"O": [[9.16, 1.19, 7.43], [7.52, 6.83, 10.68], [4.45, 7.0, 9.44], [8.38, 1.26, 10.07], [4.51, 6.93, 3.37], [3.1, 2.04, 8.73], [1.13, 5.38, 8.74], [2.53, 8.93, 3.56], [8.34, 7.59, 3.72], [0.62, 2.51, 4.0], [8.8, 8.95, 9.57], [6.46, 8.14, 1.98], [5.25, 0.89, 4.21], [6.99, 1.82, 1.47], [2.53, 1.56, 0.56], [7.22, 10.23, 3.66], [3.4, 2.25, 3.19], [0.54, 2.73, 8.58], [4.91, 9.2, 4.59], [7.72, 10.26, 0.92], [9.45, 8.26, 1.28], [4.94, 9.13, 7.84], [10.2, 9.79, 7.53], [5.05, 0.23, 1.62], [6.36, 3.24, 3.66], [5.39, 1.46, 10.07], [9.07, 6.55, 5.97], [1.98, 4.65, 5.05], [7.14, 10.49, 8.6], [1.37, 0.34, 7.77], [5.35, 5.93, 0.99], [0.25, 8.11, 9.73], [3.35, 5.3, 7.58], [5.53, 6.34, 5.98], [10.47, 6.0, 0.73], [1.44, 9.37, 5.91], [9.66, 1.92, 1.9], [6.83, 5.64, 8.39], [10.69, 10.87, 10.02], [2.46, 4.05, 10.54], [4.66, 3.06, 1.2], [6.47, 10.49, 6.15], [1.49, 9.08, 1.0], [1.9, 2.43, 6.35], [9.82, 10.15, 3.23], [7.28, 8.19, 7.17], [2.24, 6.76, 10.83], [2.86, 9.25, 9.39], [10.47, 3.63, 6.04], [9.57, 6.02, 9.17], [1.18, 3.79, 1.9], [10.13, 5.57, 3.63], [9.99, 3.58, 10.75], [10.83, 7.92, 4.32], [1.77, 6.75, 2.38], [8.91, 3.78, 8.11], [4.76, 3.91, 5.53], [3.15, 7.25, 5.46], [8.89, 1.94, 4.66], [7.31, 4.02, 10.84], [3.91, 8.14, 1.3], [5.32, 9.39, 10.37], [1.11, 0.35, 2.89], [0.0, 0.19, 5.28], [6.85, 2.32, 6.26], [7.48, 4.56, 5.7], [4.69, 4.36, 9.67]], "Si": [[5.95, 10.44, 4.63], [9.55, 6.88, 4.48], [1.75, 1.94, 7.88], [4.38, 8.63, 9.27], [1.0, 3.38, 5.38], [2.38, 7.71, 1.2], [5.14, 7.25, 1.9], [6.29, 3.49, 5.27], [3.79, 8.12, 4.27], [0.49, 10.43, 6.69], [6.45, 9.56, 7.44]], "Ta": [[1.9, 2.02, 2.26], [6.13, 0.0, 0.14], [1.14, 9.58, 10.13], [0.81, 9.54, 4.1], [6.27, 5.46, 10.26], [8.1, 9.04, 2.42], [8.47, 2.53, 0.45], [3.89, 2.66, 10.4], [9.09, 10.69, 8.86], [5.38, 1.98, 2.61], [7.22, 6.33, 6.71], [3.66, 5.45, 5.83], [10.44, 4.31, 9.09], [2.85, 5.54, 9.51], [0.42, 5.47, 2.19], [8.73, 2.73, 6.52], [9.33, 7.4, 10.47], [10.09, 1.14, 3.57]]}}, "density": {"method": "The volume that VASP's r²SCAN+rVV10 gave after the learned potential's quench.", "known_error": "It was 4% from the measured density (root mean square) in 45 oxide glasses and dense films.", "g_per_cm3": 5.91}, "thermal_conductivity": {"method": "Calculated by the harmonic theory of Allen and Feldman, in r²SCAN+rVV10 without spin, by our plane-wave PAW DFT code. That relaxed the cell's atoms again at its volume, to 0.003 eV/Å, and found its force constants by perturbation theory, at 500 eV and Γ. They were interpolated to 4×4×4 wavevectors, with the long-ranged forces of the Born charges. A mode's diffusivity sums its couplings to the others by the heat flux, and we gave that sum's delta function a Gaussian's standard deviation of 1.3 meV, which is four spacings of the lower half of the modes. The modes have Bose–Einstein statistics, and the structure is frozen at every temperature. Anharmonicity, the long free paths of sound waves, any electrons' heat and a film's interfaces are left out.", "known_error": "It usually reads low, and it failed its check on films. For about 55 bulk oxide glasses at room temperature, it gave a median 0.8 of the measured value, and 0.65 to 1.1 for eight in ten. About a quarter of those were measured as diffusivities, which we multiplied by our own heat capacities. For 19 oxide and nitride films the median was 0.8 too, but that range was 0.5 to 1.6, and it predicted the changes between one laboratory's films no better than assuming none. In–Zn and In–Ga–Zn oxides read 0.45 to 0.75, and no oxide of Hf or Zr could be checked. Other temperatures are nearly unchecked, and the cold values can be much lower still, as Si₃N₄'s was at 100 K.", "at_300_k_w_per_m_k": 0.633, "along_x_y_and_z_at_300_k_w_per_m_k": [0.66, 0.598, 0.641], "by_temperature_w_per_m_k": {"100 K": 0.338, "150 K": 0.449, "200 K": 0.527, "250 K": 0.587, "300 K": 0.633, "400 K": 0.698, "500 K": 0.739, "600 K": 0.766}}, "dielectric_response": {"method": "Perturbation theory in r²SCAN+rVV10 by our DFT code, on a shifted 2×2×2 mesh, with the ions' part from the harmonic modes at Γ. One soft mode can dominate that part in a cell.", "known_error": "These weren't themselves checked against measurements. In 356 oxide cells both constants were a median 2% above those of a method in VASP, whose static constant erred by about 25% against measured oxides. That one was 1.6 to 1.8 times too high for five of nine films with much La or Zr, and only 0.4 to 0.6 of the four highest measured constants, those of Nb₂O₅, SrTa₂O₆, LaLuO₃ and a bismuth borate.", "electronic_dielectric_constant": 3.6, "static_dielectric_constant": 13.5, "mean_born_charges_e": {"O": -2.21, "Si": 3.83, "Ta": 5.9}}, "run_times": ["r²SCAN+rVV10 relaxation, perturbation theory with a field and Allen–Feldman sums in our DFT code (96 atoms): 503 s on 16 vCPUs (AMD EPYC)."]}